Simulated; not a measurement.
{"formula": "Y2MgZn", "space_group": "P4/mmm", "property": "magnetic moments under pressure", "method": {"name": "r²SCAN, from cells of slightly less and more volume with the shape and atoms relaxed, at 0 K", "program": "dft", "known_error": "In our tests of r²SCAN on three strongly magnetic metals, the net moment's fall with pressure was within 12% of the measured one in two of them, but three times too small in YFe₂, and in 29 crystals whose d ln m/d ln V was 1 or more, another meta-GGA found no magnetic order in half, and typically differed by a factor of two in the rest."}, "caution": "Some of these results are doubtful; see the notes after them.", "structure": {"cell": {"a": 5.167, "c": 3.739}, "sites": [["Y", "2e", 0, 0.5, 0.5], ["Mg", "1a", 0, 0, 0], ["Zn", "1c", 0.5, 0.5, 0]], "relaxed_in": "r²SCAN", "starting_structure": "a calculated one from the Alexandria database"}, "values": {"log_moment_slope_with_log_volume": null, "hydrostatic_bulk_modulus_GPa": 51.9}, "ground_state": {"method": "r²SCAN", "program": "dft", "energy_above_hull_meV_per_atom": 41, "magnetic_order": "ferromagnetic", "kind_of_order_is_decided_in_this_method": false}, "notes_on_the_results": {"notes": ["With 2% less and more volume (steps of 0.02 in ln V), and the shape and atoms relaxed, in the same magnetic order, the pressure changes by +1.07 and −1.00 GPa, which is a bulk modulus of 51.9 GPa. Each 1% of volume changes a by 0.36% and c by 0.29%.", "The integral of the spin density's size, which is 0.12 μB per atom, changes by −1.59% when squeezed and by +0.80% when stretched. Those make no single slope, as where the spin state changes. The squeezed side alone gives a d ln m/d ln V of 0.80 and the stretched side 0.40, and neither counts as a result.", "The remaining notes are on the crystal's structure and ground state.", "Another structure of this formula, one from Alexandria in space group P4/mmm too but with its atoms arranged differently, lies 36 meV per atom below the crystal.", "The magnetic order is undecided, since the lowest states are too close to rank with confidence. DFT often gives a metal weak moments that the real one lacks, so this one's may not be real."]}, "run_times": {"this_property": ["r²SCAN relaxation in a fixed cell, 7 runs (4 atoms, 2,106 k-points, spin-polarised, 1 step): 13 to 23 s each on 16 vCPUs (Intel Xeon), summing to 1.9 min."]}}